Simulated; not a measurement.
{"formula": "C20H10Br2N2", "space_group": "C2/c", "property": "spin–orbit splittings at the band edges", "method": {"name": "r²SCAN with spin–orbit coupling", "program": "dft", "known_error": "In our tests on 11 semiconductors with no atom heavier than tellurium, r²SCAN's split-off energies were typically 5% under the measured ones (in Carrier and Wei, arXiv:cond-mat/0403409), while its gaps are usually too narrow, and its spin splittings have had only one test against measurement (Sakano et al., arXiv:1205.3005)."}, "notes": ["The bands, and so the gap, were made self-consistent with spin–orbit coupling, with no atom moved.", "The crystal has an inversion, which with time reversal keeps every level twofold, so no band's spins are split.", "Coordinates of k are in the reciprocal axes of the conventional cell."], "caution": "The crystal's structure or ground state is in some doubt; see the notes after the results.", "structure": {"cell": {"a": 3.831, "b": 26.486, "c": 14.615, "beta": 96.32}, "sites": [["C", "8f", 0.0607, 0.1852, 0.2058], ["C", "8f", 0.0665, 0.094, 0.2063], ["C", "8f", 0.0683, 0.0079, 0.2062], ["C", "8f", 0.0701, 0.0859, 0.7055], ["C", "8f", 0.1248, 0.1405, 0.1633], ["C", "8f", 0.1356, 0.0397, 0.6622], ["C", "8f", 0.1454, 0.1308, 0.6603], ["C", "8f", 0.1682, 0.416, 0.4675], ["C", "8f", 0.2274, 0.3701, 0.4247], ["C", "8f", 0.2354, 0.4605, 0.4238], ["H", "8f", 0.0674, 0.4172, 0.5339], ["H", "8f", 0.1071, 0.1669, 0.6922], ["H", "8f", 0.1739, 0.3348, 0.4581], ["H", "8f", 0.1934, 0.4967, 0.4549], ["H", "8f", 0.2185, 0.1401, 0.096], ["N", "8f", 0.1346, 0.0506, 0.1642], ["Br", "8f", 0.1418, 0.2458, 0.1438]], "relaxed_in": "r²SCAN+rVV10", "starting_structure": "a measured one from the Crystallography Open Database"}, "values": {"r²SCAN_gap_without_the_coupling_eV": 1.76, "r²SCAN_gap_with_the_coupling_eV": 1.76, "valence_top_at": "near k = (0.5, 0.17, 0)", "conduction_bottom_at": "near k = (0.5, 0.17, 0)", "valence_spin_splitting_meV": 0, "valence_spin_splitting_coefficient_α_eV_Å": 0, "conduction_spin_splitting_meV": 0, "conduction_spin_splitting_coefficient_α_eV_Å": 0}, "ground_state": {"method": "r²SCAN+rVV10", "program": "dft", "energy_above_hull_meV_per_atom": 288, "magnetic_order": "none"}, "notes_on_the_results": {"notes": ["Without the coupling, neither edge is a threefold level that lies clear of the other bands, so no split-off energy is given.", "The remaining notes are on the crystal's structure and ground state.", "In our tests on crystals of molecules, so narrow a gap in r²SCAN+rVV10 was typically 25 to 40% narrower than HSE06's, which may itself be too narrow."]}, "run_times": {"this_property": ["r²SCAN single point, 2 runs (68 atoms): 11 s (15 k-points) and 43 s (80 k-points) on 16 vCPUs (Intel Xeon).", "r²SCAN single point with band energies, 3 runs (68 atoms, 15 k-points): from 9 s (bands at 17 k-points) to 43 s (bands at 67 k-points) on 16 vCPUs, summing to 79 s.", "r²SCAN+SOC single point with band energies (68 atoms, 15 k-points, with a search for the band edges over many further k-points): 23 s on 16 vCPUs (AMD EPYC).", "Together these used 42 vCPU-minutes."]}}